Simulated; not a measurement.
{"formula": "NiCl3", "space_group": "P312", "property": "magnetic ordering temperature, exchange couplings and magnons", "method": {"name": "r²SCAN+U+rVV10 (U = 2.4 eV on Ni) fit to collinear orders' energies, with a classical Monte Carlo", "program": "The DFT code and UppASD 6.0.2", "known_error": "On oxides and fluorides with a U it was mostly too low, and came within a quarter of the measured ordering temperature for 7 of 9 in our first test but only 1 of 11 in a second, where it gave 0.1 to 2 times the measured one, and it was far too high for a ferromagnetic iodide."}, "notes": ["These values belong to the calculated collinear order, which may well not be the real one, and another order would have others.", "The couplings are from the energies of collinear orders, with the relaxed crystal held. 12 runs were made, in cells of up to 48 atoms. The k-meshes have 24 to 48 points.", "The model leaves out anisotropy, which can hold a collinear order against a small gain.", "The Curie–Weiss temperature is much rougher than an ordering temperature, and can have the wrong sign where couplings compete.", "A coupling's neighbours are the number of such pairs that an atom of its first site has, on average.", "With the same couplings, quantum spins S would have mean-field and Curie–Weiss temperatures (S + 1)/S times as large as these classical ones.", "With a U the couplings and magnons may still be too strong. Classical spins order too low, which can hide that in the temperature.", "An element's sites are numbered as they come in the structure.", "The remaining notes are on the crystal's structure and ground state.", "In our tests on five chlorides and bromides, the gap in r²SCAN with a U was up to 1.5 eV too narrow.", "r²SCAN+U+rVV10 can choose the wrong magnetic order, or give one to a crystal that really has none."], "caution": "Some of these results are doubtful; see the notes after them.", "structure": {"cell": {"a": 5.877, "c": 16.87}, "sites": [["Ni", "1a", 0, 0, 0], ["Ni", "1c", "1/3", "2/3", 0], ["Ni", "2g", 0, 0, 0.3288], ["Ni", "2i", "2/3", "1/3", 0.3288], ["Cl", "6l", 0.0307, 0.3532, 0.0769], ["Cl", "6l", 0.3531, 0.0287, 0.4053], ["Cl", "6l", 0.3533, 0.0318, 0.7483]], "relaxed_in": "r²SCAN+U+rVV10 (U = 2.4 eV on Ni)", "starting_structure": "a guess, made by putting other elements into another crystal's structure, and relaxing or resizing it with learned potentials"}, "values": {"curie_temperature_K": null, "mean_field_temperature_K": null, "curie_weiss_temperature_K": -8.7, "model_keeps_the_order": false, "magnon_bandwidth_meV": null, "mean_spins_with_what_they_induce_μB": {"Ni1": 2.0, "Ni3": 2.0}, "chief_couplings": [{"pair": "Ni1–Ni3", "distance_Å": 5.55, "neighbours": 2, "spins": "opposed", "J_meV": 0.12}, {"pair": "Ni1–Ni3", "distance_Å": 8.08, "neighbours": 6, "spins": "opposed", "J_meV": -0.41}, {"pair": "Ni3–Ni3", "distance_Å": 5.77, "neighbours": 1, "spins": "parallel", "J_meV": 0.04}, {"pair": "Ni3–Ni3", "distance_Å": 5.88, "neighbours": 6, "spins": "parallel", "J_meV": -0.03}, {"pair": "Ni3–Ni3", "distance_Å": 8.24, "neighbours": 3, "spins": "parallel", "J_meV": -0.29}, {"pair": "Ni1–Ni1", "distance_Å": 5.88, "neighbours": 6, "spins": "parallel", "J_meV": -0.05}]}, "ground_state": {"method": "r²SCAN+U+rVV10", "program": "dft", "energy_above_hull_meV_per_atom": 140, "magnetic_order": "ferrimagnetic", "kind_of_order_is_decided_in_this_method": false}, "notes_on_the_results": {"notes": ["They are fitted to E = −Σ J e·e over pairs of unit vectors, so a positive J favours parallel spins. There are 6 couplings, out to 8.2 Å, which take in those of longer bonds. The fit has no separate term for 2 bonds within that reach, the shortest at 8.08 Å, so their couplings are either missing or taken in by others. The fit misses the energies by 0.00 meV per spin, where those energies span 1.6 meV per spin. One of the orders lies 0.15 meV per spin below the calculated order.", "All of one atom's couplings add up to: Ni1 +1.95, Ni3 +0.07 meV. In such a sum each counts as positive where it favours this order. In the model, parallel spins lie 1.5 meV per spin above this order, with the structure held.", "Cooled in UppASD, the model ends in a spiral or canted state, 0.86 meV per spin below this order. That gain is 71.2% of the cooled state's energy. In that state the Ni1–Ni3 pairs at 5.55 Å that are opposed in this order have a mean cosine of +0.52, and the Ni3–Ni3 pairs at 8.24 Å that are parallel in this order have a mean cosine of −1.00.", "In a classical Monte Carlo (UppASD) the cooled state orders at 7.1 K, against 9.4 K in mean field. Since that state isn't the collinear order that was calculated, neither of its temperatures is given as a value. In a ferrimagnet the Curie–Weiss temperature describes only the susceptibility far above the transition, and says little about the transition itself.", "The remaining notes are on the crystal's structure and ground state.", "The magnetic order is undecided, since the lowest states are too close to rank with confidence.", "The gap depends on the order: in r²SCAN+U+rVV10 and on the same k-points, another state, with opposed spins and no net moment, has a gap that is 0.06 eV wider."]}, "run_times": {"this_property": ["r²SCAN+U+rVV10 single point, 12 runs (spin-polarised): from 14 s (24 atoms, 48 k-points) to 89 s (48 atoms, 25 k-points) on 16 vCPUs, summing to 11 min.", "UppASD, classical Heisenberg Monte Carlo temperature scan with the model's ground state (3 spins and 21 couplings per cell, supercells of some thousands of spins): 20 s on 16 vCPUs (AMD EPYC).", "Together these used 2.9 vCPU-hours."]}}